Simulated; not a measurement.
{"formula": "LiAgHfSe3", "space_group": "P2_1/m", "property": "refractive index and optical absorption", "method": {"name": "r²SCAN by independent particles, moved to HSE06's gap, without excitons, local fields, phonons or spin–orbit coupling", "program": "dft", "known_error": "In our tests on 54 crystals with direct gaps over 1.2 eV, it missed the refractive index measured below the gap by 3% on average, while Abbe numbers were about a quarter too high, and absorption near the edge was often only half the measured."}, "notes": ["The onsets share the error of HSE06's gap. In our tests on nine compounds of Cu with an early transition metal, HSE06 was usually too wide, by 0.3 eV on average, and in two such oxides of Ag it was within 0.25.", "The remaining notes are on the crystal's structure and ground state.", "r²SCAN puts Cu's and Ag's filled d levels too high, so such a compound's gap is typically 0.6 to 1.1 eV too narrow, and can close."], "caution": "Some of these results are doubtful; see the notes after them.", "structure": {"cell": {"a": 8.063, "b": 3.836, "c": 9.074, "beta": 101.39}, "sites": [["Li", "2e", 0.1392, 0.25, 0.1408], ["Ag", "2e", 0.446, 0.25, 0.8911], ["Hf", "2e", 0.8194, 0.25, 0.3417], ["Se", "2e", 0.383, 0.25, 0.6057], ["Se", "2e", 0.7792, 0.25, 0.0403], ["Se", "2e", 0.9347, 0.25, 0.6521]], "relaxed_in": "r²SCAN", "starting_structure": "a calculated one from the Open Quantum Materials Database"}, "values": {"refractive_index_at_long_wavelengths": 2.78, "electronic_permittivity": 7.74, "refractive_index_at_589_nm": 3.44, "refractive_index_at_589_nm_by_polarisation": {"at 37° from a": 3.06, "at 48° from c": 3.19, "along b": 4.02}, "birefringence_at_long_wavelengths": 0.261, "birefringence_at_589_nm": 0.959, "abbe_number": null, "onset_of_direct_absorption_at_1_per_μm_eV": 2.05, "onset_above_band_gap_eV": 0.25, "onset_of_direct_absorption_at_10_per_μm_eV": 2.3, "direct_absorption_at_589_nm_per_μm": 3.1, "efficiency_of_an_ideal_solar_cell_0.5_μm_thick_by_direct_absorption_percent": 19.5}, "ground_state": {"method": "r²SCAN", "program": "dft", "energy_above_hull_meV_per_atom": 59, "magnetic_order": "none"}, "notes_on_the_results": {"notes": ["Every transition is moved up by 0.44 eV, which makes the least direct gap 1.81 eV, as in HSE06. That is also its band gap, to within 0.02 eV.", "The transition across r²SCAN's least direct gap, at Γ, is forbidden or nearly so: its Kane energy 2|p|²/m is under 0.01 eV. The first transition at that point whose mean Kane energy is 1 eV or more lies 0.64 eV higher.", "Some polarisation reaches 1 per μm at 2.02 eV, and at 2.18 eV all of them do, a spread of 0.16 eV. The first polarisation lies along b and the last at 35° from a, 90° apart.", "Up to 9 eV, the mean ε₂, smoothed by 0.1 eV, has peaks of 10 at 3.5 eV and 8.4 at 5.7 eV.", "Light of 589 nm lies above the direct gap, so the index there is the real part of a complex one, which we haven't tested and which can change fast with the wavelength. The mean index rises by 0.1057 from 656 to 486 nm, for an Abbe number of 23.2, which doesn't count, since the crystal absorbs at or near those wavelengths.", "Sunlight (AM1.5G) offers 19.6 mA/cm² above the band gap of 1.80 eV, of which a film 500 nm thick on a mirror, with no reflection at its front, absorbs 14.2. With only the radiative loss of a perfect absorber with that gap, a film's efficiency would be 19.5%.", "Spin–orbit coupling, which is left out, narrows the least direct gap by 0.07 eV, and may move the onsets by as much."]}, "run_times": {"this_property": ["HSE06 single point with band energies (12 atoms, 70 k-points, bands at 4 k-points): 27 s on 16 vCPUs (AMD EPYC).", "r²SCAN single point with independent-particle optics (12 atoms, 60 k-points, 30-point k-mesh for the optics, 158 bands, k·p interpolation between the k-points): 2.0 min on 4 vCPUs (Intel Xeon).", "r²SCAN single point with independent-particle optics (12 atoms, 60 k-points, 1 k-point for the optics, 28 empty bands): 34 s on 4 vCPUs (Intel Xeon).", "Together these used 18 vCPU-minutes."]}}